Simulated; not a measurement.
{"formula": "Li2CaGeO4", "space_group": "I-42m", "property": "point defect", "of": {"defect": "Ni on Li's site"}, "method": {"name": "r²SCAN supercell at one k-point, searched from several starting structures in PBEsol, relaxed in VASP, given its energies by single points in our DFT code, corrected for its size, and set against HSE06's band edges", "program": "VASP 6.6.1 for the supercells' structures, with our DFT code for their energies, our DFT code for the band edges and the permittivity, and pydefect 0.10.1 for the correction", "known_error": "Twenty-nine levels of Ti to Cu, nearly all in tetrahedral semiconductors, were 0.2 eV from measured ones on average, but both in gaps of over 3.5 eV were 0.8 too high; formation energies were 0.5 eV off for Schottky and Frenkel pairs, nearly all in halides, and a like calculation of neutral oxygen vacancies was 0.8 eV off. All those tests but the oxygen vacancies' had VASP's energies for the supercells, and not our DFT code's. The cells weren't relaxed again in our DFT code, which would usually change the energies only slightly. A capture's relaxation and emission peak are more sensitive to that."}, "notes": ["Charges from +3 to −3 were calculated, in a supercell of 64 atoms whose images lie 9.8 Å apart. There, at one mean-value k-point, away from Γ, VASP relaxed 35 defect structures with PBEsol, and then, with r²SCAN, the best at each charge that the defect held. A relaxation stops, often at its first step in the second functional, once it is predicted to gain under 4 meV more in the first or 8 meV in the second, and that gain is counted. One that runs out of steps may have up to 50 meV left. The size correction (after Kumagai and Oba) uses a static permittivity of 8.2 to 12.1 by axis.", "The remaining notes are on the crystal's structure and ground state.", "The gap in r²SCAN is typically 20 to 30% too narrow, by our tests."], "caution": "Some of these results are doubtful; see the notes after them.", "values": {"host_band_gap_eV": 6.17, "stable_charges": null, "transition_levels": [{"charges": "+2/+1", "above_valence_band_eV": 0.93, "below_conduction_band_eV": 5.24}, {"charges": "+1/0", "above_valence_band_eV": 3.59, "below_conduction_band_eV": 2.58}, {"charges": "0/-1", "above_valence_band_eV": null, "below_conduction_band_eV": null}, {"charges": "-1/-2", "above_valence_band_eV": null, "below_conduction_band_eV": null}, {"charges": "-2/-3", "above_valence_band_eV": 6.08, "below_conduction_band_eV": 0.1}], "formation_energy_with_fermi_level_at_valence_band_top_eV": {"+3": -3.02, "+2": -3.27, "+1": -2.33, "0": 1.26, "-1": null, "-2": 12.33, "-3": 18.41}, "formation_energy_with_fermi_level_in_mid_gap_eV": 0.75, "growth_for_these_energies": {"favours_the_defect": "most", "chemical_potentials_from_elements_at_0_K_eV": {"Ni": 0.0, "Li": -2.24}, "in_equilibrium_with": ["elemental Ni", "solid Ca₂GeO₄ from the Materials Project", "solid NiO from the Materials Project", "solid Li₂GeO₃ from the Materials Project"]}, "unpaired_electrons": {"+2": null, "+1": 2, "0": 1, "-1": 0, "-2": 1, "-3": 0}, "capture_of_a_carrier": {"charge_before": 0, "captures": "hole", "zero_phonon_line_eV": 3.59, "relaxation_energy_eV": 1.12, "mean_phonon_energy_meV": 58, "huang_rhys_factor": 19.2, "classical_barrier_to_nonradiative_capture_eV": 1.37, "emission_peak_if_radiative_eV": 2.48, "emission_width_at_300_K_eV": 0.67}}, "structure": {"cell": {"a": 5.124, "c": 6.583}, "sites": [["Li", "4d", 0, 0.5, 0.25], ["Ca", "2a", 0, 0, 0], ["Ge", "2b", 0, 0, 0.5], ["O", "8i", 0.2019, 0.2019, 0.3508]], "relaxed_in": "r²SCAN", "starting_structure": "a measured one from the Crystallography Open Database"}, "ground_state": {"method": "r²SCAN", "program": "our DFT code", "energy_above_hull_meV_per_atom": 0, "magnetic_order": "none"}, "notes_on_the_results": {"notes": ["Aligned by the mean electrostatic potential, HSE06's valence-band top lies 0.83 eV below r²SCAN's, and its conduction-band bottom 0.25 eV above r²SCAN's, whose gap is 5.09 eV with the supercell's settings. Unless it is said below, a deep level stays put while those edges move, so its depth changes by that edge's shift.", "The formation energies and levels are from single points in our DFT code with r²SCAN, at the same k-point, on the structures that VASP relaxed: the perfect cell's and the defect's at charges of +3, +2, +1, 0, −1, −2 and −3. The elements' energies are our DFT code's too, as the chemical potentials are. The structures, the spins, the orbitals that decide which states count and the relaxation that follows a capture are VASP's. So are r²SCAN's own gap and band edges above, and the energy by which the perfect crystal traps a carrier, which therefore compares only roughly with the energies here.", "At a charge of +1, with two unpaired electrons and 84% of the atoms' spin on one Ni, it has 4 O at 1.94 Å, where Li had 4 O at 1.96 Å. At a charge of 0, with one unpaired electron and 89% of the atoms' spin on one Ni, it has 4 O at 2.01 Å, where Li had 4 O at 1.96 Å. At a charge of +2, with one unpaired electron and 78% of the atoms' spin on one Ni, it has 4 O at 1.84 Å, where Li had 4 O at 1.96 Å. At a charge of −2, with one unpaired electron and 78% of the atoms' spin on one Ni, it has 3 O at 1.92 to 2.32 Å, where Li had 4 O at 1.96 Å (of which 1 O is now 2.46 Å away), and lies 0.5 Å off the site, and one O atom has moved 1.1 Å off its site. At a charge of −3, it has 2 O at 1.85 to 1.89 Å, where Li had 4 O at 1.96 Å (of which 2 O are now 2.28 to 2.80 Å away), and lies 0.4 Å off the site, and 2 O atoms have moved 0.9 to 1.3 Å off their sites.", "At a charge of −1 it or the atoms near it can rearrange, but the best such structure that was found misses being stable by 0.11 eV where it comes nearest: it has 2 O at 1.85 to 1.95 Å, where Li had 4 O at 1.96 Å (of which 2 O are now 2.34 to 2.41 Å away), and lies 0.5 Å off the site.", "At a charge of 0 the defect can capture a hole from the valence-band top, which frees 3.59 eV. The atoms then move, by 2.3 amu^½ Å in mass-weighted distance, and give 1.12 eV to phonons, so the emission peaks at 2.48 eV. Of that relaxation, 0.49 eV is the correction for the cell's size, mostly for the ions' polarisation beyond it. The motion and its forces are only those within the cell. By the forces that set off that motion, the phonons' mean energy is 58 meV, and so the Huang–Rhys factor is 19. That makes the band 0.60 eV wide at half its height in the cold, and 0.67 eV at 300 K. The two states' parabolas cross 1.4 eV up, which is the classical barrier to capture without light. Any error in HSE06's gap passes into these energies. Stiff modes rule the phonons' mean energy, so the Huang–Rhys factor is a lower bound. This isn't the light of a transition within Ni's own d or f shells, which wasn't calculated. The hole is taken from its band's edge, though by this method it first traps itself in this crystal, by 0.67 eV, which would lower the zero-phonon line by as much. In our tests in GaN, this method's emission peaks were 0.15 to 0.9 eV too low.", "Where Ni has a partly filled d or f shell, its levels are less sure, since r²SCAN misplaces such a shell. The spin isn't settled, since with three unpaired electrons the charge of +2 lies only about 0.01 eV higher than with one. That near the conduction-band bottom, and at so high a charge, (−2/−3) may not lie in the gap at all, given the error of the correction for the cell's size.", "The closed shell at a charge of −1 came out unstable beside a stable open one, from whose structure it wasn't started. So a lower form or spin of it may have been missed, and its energy and levels aren't settled.", "These numbers aren't settled, and are only for information. The charges that came out stable are +2, +1, 0, −2 and −3. With the Fermi level at the valence-band top, the formation energy came out at 6.90 eV at a charge of −1. Counted from the valence-band top, the runs put the level (0/−2) at 5.54 eV.", "O₂ is taken as no richer than at 1000 K and 1 bar, and all else is at 0 K. With the Fermi level less than 2.33 eV above the valence-band top, or less than 0.04 eV below the conduction-band bottom, its energy is below zero, so it would form until it had pushed the Fermi level back.", "The size correction reaches 2.6 eV, so the energy at a charge of +3 is less sure. The level (−2/−3) lies inside r²SCAN's own conduction band, and would leave the gap if it moved with that edge to HSE06's. Only the nearest neighbours are listed, so longer bonds may be left out. HSE06 often makes so wide a gap too narrow, by a few tenths of an eV or, in the widest, by over 2 eV, so levels may lie further from one edge or both than is given, and one just inside the true gap may be missed. The edges' error also passes into the formation energies of charged states, and of those with a shallow or localised carrier."]}, "run_times": {"this_property": ["Our DFT code, r²SCAN single point (8 atoms, 5×5×5 k-mesh): 5 s on 4 vCPUs (AMD EPYC).", "Our DFT code, HSE06 single point with band energies (8 atoms, 75 k-points, bands at 3 k-points): 18 s on 16 vCPUs (AMD EPYC).", "Our DFT code, r²SCAN single point with band energies (8 atoms, 6×6×6 k-mesh, bands at 4 k-points): 7 s on 4 vCPUs (AMD EPYC).", "Our DFT code, r²SCAN DFPT Γ-point phonons, permittivity and Born charges with their ground state (8 atoms, 5×5×5 k-mesh, further k-points of its own for the field's response): 22 s on 4 vCPUs (AMD EPYC).", "pydefect, finite-size charge corrections, 42 runs: 2 to 4 s each on 4 vCPUs, summing to 1.8 min.", "Our DFT code, r²SCAN single point, 8 runs (64 atoms, 1 k-point): from 18 s (charged cell) to 31 s (spin-polarised, charged cell) on 4 vCPUs (Intel Xeon), summing to 3.3 min.", "Its runs, timed or not, include those on the perfect crystal, and any on an element, but not those behind its hull of competing phases."]}}